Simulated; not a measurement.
{"formula": "Pt5B2", "space_group": "C2/c", "property": "plasma frequency and Fermi velocity", "method": {"name": "r²SCAN", "program": "The DFT code and BoltzTraP2 26.3.1", "known_error": "In our tests on 28 metals, its plasma frequencies missed the measured ones by 13% in the median and were mostly too high, most of all in the magnets Fe and FeSn, at 1.7 and 2.6 times the measured."}, "notes": ["BoltzTraP2 interpolated the bands from 2300 irreducible k-points. The sums over the Fermi surface are at 300 K, without spin–orbit coupling. The plasma frequency is Drude's, unscreened. All electrons are taken to have one mean free path λ, which isn't calculated. Correlations that make electrons heavier are left out."], "values": {"plasma_frequency_eV": 5.03, "rms_fermi_velocity_1e5_m_per_s": 5.92, "resistivity_times_mean_free_path_1e-16_ohm_m2": 12.1, "lowest_plasma_frequency_eV": 4.64, "highest_plasma_frequency_eV": 5.39, "resistivity_times_mean_free_path_along_best_axis_1e-16_ohm_m2": 10.7, "resistivity_times_mean_free_path_along_worst_axis_1e-16_ohm_m2": 13.5}, "structure": {"cell": {"a": 13.727, "b": 4.78, "c": 5.879, "beta": 103.12}, "sites": [["Pt", "4e", 0, 0.0765, 0.25], ["Pt", "8f", 0.0917, 0.3979, 0.945], ["Pt", "8f", 0.1972, 0.1167, 0.6492], ["B", "8f", 0.1472, 0.2596, 0.2907]], "relaxed_in": "r²SCAN", "starting_structure": "a calculated one from the Alexandria database"}, "ground_state": {"method": "r²SCAN", "program": "dft", "energy_above_hull_meV_per_atom": 38, "magnetic_order": "none"}, "notes_on_the_results": {"notes": ["The plasma frequency is 5.39 eV at 5° from a, 5.03 along b and 4.64 at 5° from the normal to the ab plane, with a root mean square of 5.03.", "The resistivity times λ is 10.7 × 10⁻¹⁶ Ω m² at 2° from a, 12.3 along b and 13.5 at 2° from the normal to the ab plane, with a harmonic mean of 12.1."]}, "run_times": {"this_property": ["r²SCAN single point with band energies, 9 runs (14 atoms, 240 k-points): from 14 s (bands at 119 k-points) to 35 s (bands at 825 k-points) on 16 vCPUs (AMD EPYC), summing to 3.5 min.", "BoltzTraP2, band interpolation and Boltzmann transport, 4 runs (14 atoms, 6 bands): from 5 s (119 irreducible k-points) to 27 s (2,300 irreducible k-points) on 4 vCPUs (AMD EPYC), summing to 46 s.", "Together these used 60 vCPU-minutes."]}}